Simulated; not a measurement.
{"formula": "Ge2Sb2Te5", "space_group": "P-3m1", "property": "lattice thermal conductivity", "of": {"temperature_K": 300}, "method": {"name": "harmonic phonons by finite displacements in r²SCAN+rVV10", "program": "Our DFT code for the forces and phonopy 4.13 for the interpolation, with our own scripts for the force constants and sums", "known_error": "In our tests of r²SCAN, 11 of 136 crystals with a measured structure had an imaginary mode, and in 7 crystals whose lowest mode was at 20i to 73i cm⁻¹, VASP's lay within 9 cm⁻¹ of it."}, "notes": ["Those differ slightly, which adds to the error of any difference between the runs, and can by itself fail a check.", "The values leave out spin–orbit coupling.", "The remaining notes are on the crystal's structure and ground state.", "A crystal with this formula and space group has been made, but this one began from another, predicted structure, and needn't have the same arrangement of atoms.", "Without spin–orbit coupling, a narrow gap in r²SCAN+rVV10 of a compound of Sb, Te, Hg or Tl can be too wide as well as too narrow.", "With spin–orbit coupling a gap in r²SCAN+rVV10 is usually too narrow, so it needn't be nearer the real one than the gap without."], "caution": "Some of these results are doubtful; see the notes after them.", "structure": {"cell": {"a": 4.246, "c": 17.214}, "sites": [["Ge", "2d", "1/3", "2/3", 0.0993], ["Sb", "2c", 0, 0, 0.3134], ["Te", "1a", 0, 0, 0], ["Te", "2d", "1/3", "2/3", 0.4126], ["Te", "2d", "1/3", "2/3", 0.8038]], "relaxed_in": "r²SCAN+rVV10", "starting_structure": "a calculated one from the Materials Project"}, "values": {"conductivity_W_per_m_K": null}, "ground_state": {"method": "r²SCAN+rVV10", "program": "our DFT code", "energy_above_hull_meV_per_atom": 17, "magnetic_order": "none"}, "notes_on_the_results": {"notes": ["No conductivity was calculated, since the Boltzmann equation needs every phonon to be real.", "There are imaginary modes at 2 of the 4 wavevectors that were calculated. The lowest calculated mode is 55i cm⁻¹ at Γ. It has 51% of its kinetic energy on Ge, 34% on Te and 15% on Sb, and moves the atoms mostly perpendicular to c. Ge moves furthest. So the crystal would distort at 0 K, unless zero-point motion prevents it. Heat can make such a structure stable, which harmonic phonons can't show."]}, "run_times": {"this_property": ["Our DFT code, r²SCAN+rVV10 single point (9 atoms, 288 k-points): 17 s on 4 vCPUs (AMD EPYC).", "Our DFT code, r²SCAN+rVV10 single point, 36 runs: from 16 s (9 atoms, 288 k-points) to 94 s (18 atoms, 144 k-points) on 16 vCPUs, summing to 27 min.", "Our DFT code, r²SCAN DFPT permittivity and Born charges with their ground state (9 atoms, 225 k-points, 1,024-point k-mesh for the field's response in a reduced basis): 6.1 min on 16 vCPUs (AMD EPYC).", "Our DFT code, r²SCAN DFPT permittivity and Born charges with their ground state (9 atoms, 784 k-points, 1,936-point k-mesh for the density and further k-points of its own for the field's response): 2.5 min on 16 vCPUs (AMD EPYC).", "phonopy, phonon spectrum and thermal properties from given force constants (9 atoms): 2 s on 4 vCPUs (AMD EPYC).", "phonopy, phonon density of states from given force constants (9 atoms): 2 s on 4 vCPUs (AMD EPYC).", "Together these used 9.4 vCPU-hours."]}}